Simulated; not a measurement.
{"material": "amorphous As₃₅Sb₃₁Se₃₄", "nominal_atomic_percent": {"As": 35.0, "Sb": 31.0, "Se": 34.0}, "how_its_cells_were_made": "A learned potential (a NEP) cooled 6 melts of about 100 atoms (starting temperature 1200 K) at 0.7 K/ps, under 0.3 GPa, and another, PET-MAD, annealed them. VASP, in r²SCAN+rVV10 without spin, then relaxed each glass's atoms and volume at 0 K. The melts were cooled under a load, which was chosen to bring six trial glasses near their measured densities. So fast a quench leaves more disorder than a real glass has, and the composition may really crystallise or unmix.", "cell": "Number 1 of 6. One cell's values scatter about the glass's.", "atoms_in_the_cell": {"As": 35, "Sb": 31, "Se": 34}, "structure": {"method": "A learned potential's quench, last relaxed in r²SCAN+rVV10 by our DFT code.", "cubic_cell_side_angstrom": 14.205, "positions_angstrom": {"As": [[12.61, 0.33, 10.44], [2.92, 5.53, 13.54], [7.43, 0.98, 3.36], [3.78, 10.02, 3.77], [1.57, 8.86, 3.91], [8.03, 2.76, 9.94], [9.24, 0.93, 8.7], [13.79, 11.82, 0.2], [3.01, 2.33, 12.14], [9.29, 1.46, 4.94], [0.61, 2.76, 9.37], [1.94, 7.79, 6.07], [7.22, 11.86, 4.91], [3.32, 8.02, 9.71], [6.2, 7.47, 12.53], [13.56, 1.12, 12.57], [3.69, 4.59, 11.38], [11.92, 2.65, 9.97], [10.49, 13.81, 3.78], [12.15, 5.59, 10.18], [4.94, 4.54, 0.4], [8.73, 12.23, 6.82], [10.89, 12.32, 5.63], [11.82, 14.13, 13.88], [9.96, 2.88, 11.54], [8.64, 5.52, 0.19], [10.98, 1.78, 1.09], [9.92, 11.32, 11.96], [4.02, 7.75, 13.68], [2.34, 6.88, 2.57], [11.19, 2.01, 7.7], [12.43, 9.42, 7.98], [7.92, 0.34, 6.71], [4.67, 2.17, 13.99], [8.34, 12.9, 2.97]], "Sb": [[2.26, 12.73, 4.77], [6.68, 4.81, 12.56], [11.26, 8.21, 10.11], [7.12, 12.68, 13.96], [1.26, 13.41, 12.96], [3.66, 11.48, 1.5], [14.16, 3.33, 6.84], [7.39, 5.73, 6.91], [13.01, 13.15, 7.19], [10.31, 13.97, 11.7], [11.43, 9.67, 4.88], [12.31, 3.94, 0.11], [2.31, 9.78, 7.85], [1.68, 4.5, 3.76], [10.6, 4.39, 6.51], [2.95, 1.41, 1.73], [11.21, 5.27, 2.47], [1.68, 5.27, 9.67], [4.57, 1.01, 10.33], [13.16, 1.19, 2.92], [3.63, 1.68, 6.47], [4.87, 7.64, 3.02], [8.22, 2.04, 1.0], [12.36, 10.01, 12.12], [6.98, 10.77, 11.7], [3.9, 12.32, 9.74], [5.94, 8.34, 9.25], [12.81, 9.16, 1.71], [4.49, 7.02, 5.8], [2.56, 9.23, 11.91], [7.8, 9.28, 4.4]], "Se": [[9.52, 11.74, 0.09], [4.04, 13.19, 6.61], [4.26, 11.28, 12.2], [0.31, 12.97, 2.17], [11.62, 8.19, 13.81], [14.14, 5.83, 11.57], [0.24, 11.35, 6.04], [8.84, 8.55, 10.09], [10.4, 5.27, 11.87], [5.55, 9.22, 6.78], [2.01, 1.0, 8.47], [6.11, 10.65, 1.11], [6.64, 11.91, 9.44], [6.78, 3.49, 5.95], [12.88, 5.6, 7.15], [5.74, 5.77, 8.93], [1.05, 0.86, 4.89], [11.87, 11.55, 8.94], [0.24, 2.84, 1.21], [2.3, 4.41, 6.42], [9.48, 8.75, 6.32], [6.92, 1.09, 11.49], [4.52, 13.7, 2.73], [9.87, 9.75, 2.81], [7.75, 7.74, 0.21], [12.27, 3.56, 4.12], [0.23, 8.83, 9.11], [5.47, 2.35, 8.26], [0.88, 9.74, 0.54], [7.92, 4.29, 2.23], [1.18, 12.43, 10.62], [9.3, 5.18, 8.65], [3.93, 3.31, 3.25], [13.25, 6.89, 2.92]]}}, "density": {"method": "The volume that VASP's r²SCAN+rVV10 gave after the learned potential's quench.", "known_error": "It was about 4% under the measured density in 32 chalcogenide glasses and films.", "g_per_cm3": 5.26}, "thermal_conductivity": {"method": "Calculated by the harmonic theory of Allen and Feldman, in r²SCAN+rVV10 without spin, by our plane-wave PAW DFT code. That relaxed the cell's atoms again at its volume, to 0.003 eV/Å, and found its force constants by perturbation theory, at 300 eV and Γ. They were interpolated to 4×4×4 wavevectors, with the long-ranged forces of the Born charges. A mode's diffusivity sums its couplings to the others by the heat flux, and we gave that sum's delta function a Gaussian's standard deviation of 0.37 meV, which is four spacings of the lower half of the modes. The modes have Bose–Einstein statistics, and the structure is frozen at every temperature. Anharmonicity, the long free paths of sound waves, any electrons' heat and a film's interfaces are left out.", "known_error": "It usually reads low, and it failed its check on changes. For about 35 chalcogenide glasses and films at room temperature, it gave a median of about 0.75 of the measured value, and 0.6 to 1.15 for eight in ten. Most bulk selenides read about 0.7, as did Ge₂Sb₂Te₅, the best-measured film, while one laboratory's films and two Te-rich glasses mostly read high. It followed the changes among bulk Ge–Ga–Se glasses, but among like tellurides it did worse than assuming none. Other temperatures are unchecked, and many such glasses soften or crystallise below 600 K.", "at_300_k_w_per_m_k": 0.164, "along_x_y_and_z_at_300_k_w_per_m_k": [0.169, 0.159, 0.165], "by_temperature_w_per_m_k": {"100 K": 0.148, "150 K": 0.158, "200 K": 0.161, "250 K": 0.163, "300 K": 0.164, "400 K": 0.165, "500 K": 0.166, "600 K": 0.166}}, "dielectric_response": {"method": "Perturbation theory in r²SCAN+rVV10 by our DFT code, on one shifted k-point, with the ions' part from the harmonic modes at Γ. One soft mode can dominate that part in a cell.", "known_error": "These weren't checked against measurements, and defect levels in a quenched cell's gap can inflate them. In 99 chalcogenide cells the electronic constant was a median 6% above that of a method in VASP, and the static one 9%. In this cell, the program warned that the k-points may be too few for this response.", "electronic_dielectric_constant": 15.0, "static_dielectric_constant": 26.7, "mean_born_charges_e": {"As": 0.04, "Sb": 2.39, "Se": -2.22}}, "run_times": ["r²SCAN+rVV10 relaxation, perturbation theory with a field and Allen–Feldman sums in our DFT code (100 atoms): 1,022 s on 16 vCPUs (AMD EPYC)."]}